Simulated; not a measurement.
{"material": "amorphous Si₅₈H₄₂ at 1.776 g/cm³", "nominal_atomic_percent": {"H": 42.0, "Si": 58.0}, "how_its_cells_were_made": "Learned potentials (NEPs) cooled 6 melts of about 143 atoms (starting temperature 2100 to 2500 K) at 4.7 to 310 K/ps, at the stated density. Of several coolings of each, the amorphous one of lowest energy was annealed by the learned potential PET-MAD. The amorphous ones were 6 from NEP89. VASP, in r²SCAN+rVV10 without spin, then relaxed each glass's atoms at 0 K. Springs hindered gas molecules from forming while it was hot. The density is an input. So fast a quench leaves far more dangling bonds than a real film has, and the composition may really crystallise or unmix.", "cell": "Number 4 of 6. One cell's values scatter about the glass's.", "atoms_in_the_cell": {"H": 60, "Si": 83}, "structure": {"method": "A learned potential's quench, last relaxed in r²SCAN+rVV10 by our DFT code.", "cubic_cell_side_angstrom": 13.077, "positions_angstrom": {"H": [[3.09, 11.07, 5.07], [0.54, 0.19, 11.54], [8.65, 12.75, 5.32], [3.0, 1.94, 7.69], [12.32, 0.41, 9.05], [3.35, 4.45, 10.36], [6.93, 9.94, 12.98], [7.17, 6.9, 0.48], [9.2, 9.26, 6.25], [8.58, 8.16, 2.34], [0.63, 8.38, 4.55], [0.53, 10.43, 4.95], [6.93, 1.22, 0.56], [11.44, 4.23, 9.53], [8.96, 7.34, 5.52], [12.3, 4.08, 12.67], [12.55, 9.22, 7.34], [5.71, 2.18, 2.61], [7.95, 11.07, 11.7], [3.2, 12.27, 7.95], [8.66, 5.95, 7.39], [11.27, 7.52, 3.79], [9.2, 9.57, 10.77], [4.29, 12.44, 11.6], [0.62, 1.66, 3.63], [1.5, 6.31, 9.33], [7.0, 6.78, 6.74], [10.79, 8.63, 9.24], [1.14, 12.58, 2.64], [5.19, 1.68, 4.23], [1.33, 12.08, 5.83], [9.56, 6.02, 3.61], [2.5, 10.23, 3.58], [11.0, 0.75, 6.66], [12.28, 6.71, 9.85], [6.51, 3.63, 12.85], [9.92, 0.55, 10.39], [1.49, 5.1, 11.92], [2.86, 0.75, 3.29], [9.63, 1.9, 0.52], [0.74, 2.65, 10.79], [12.42, 6.89, 2.45], [11.29, 4.77, 7.39], [7.61, 5.25, 2.02], [7.9, 4.81, 11.5], [8.25, 1.38, 4.96], [8.3, 2.44, 11.74], [5.2, 12.81, 3.34], [0.53, 3.03, 8.44], [9.88, 4.1, 12.6], [10.2, 4.34, 2.0], [8.39, 0.38, 2.28], [6.8, 0.57, 7.76], [9.97, 11.88, 4.44], [4.35, 1.25, 0.42], [11.38, 7.91, 13.04], [10.8, 8.63, 5.8], [7.94, 7.68, 11.19], [6.76, 0.07, 11.61], [11.21, 11.91, 7.72]], "Si": [[11.32, 4.98, 5.92], [10.41, 9.88, 9.97], [4.62, 9.45, 10.77], [8.76, 11.72, 12.76], [0.55, 7.36, 9.81], [4.19, 10.73, 1.15], [3.92, 2.69, 0.35], [2.24, 6.14, 12.69], [7.1, 10.45, 3.76], [5.74, 7.26, 0.67], [6.59, 0.15, 10.13], [0.64, 9.16, 8.27], [11.31, 12.36, 4.0], [1.37, 2.32, 9.47], [2.95, 3.88, 3.39], [5.56, 2.47, 9.94], [5.33, 3.73, 11.95], [0.7, 0.14, 8.79], [8.89, 2.61, 5.47], [5.82, 11.85, 2.37], [2.25, 4.12, 5.63], [12.52, 2.97, 0.57], [4.12, 7.05, 7.9], [2.42, 10.03, 11.21], [9.97, 3.98, 9.4], [5.64, 8.88, 4.71], [3.87, 10.09, 5.86], [1.65, 7.44, 5.11], [7.55, 11.81, 5.56], [8.8, 0.34, 9.15], [4.48, 11.57, 7.57], [9.31, 5.97, 5.08], [2.52, 8.53, 6.99], [2.61, 9.43, 2.33], [6.51, 5.07, 3.0], [11.1, 2.96, 4.71], [4.97, 3.44, 2.34], [1.92, 1.85, 2.92], [2.67, 1.88, 6.22], [7.0, 3.57, 8.46], [1.65, 2.19, 0.64], [11.26, 12.56, 1.72], [0.42, 12.07, 1.43], [10.96, 1.27, 0.28], [9.94, 11.49, 8.36], [12.1, 9.23, 0.03], [4.94, 1.81, 5.67], [5.3, 7.12, 3.05], [0.39, 5.51, 5.17], [3.21, 11.85, 12.45], [11.51, 3.83, 2.52], [12.54, 10.37, 3.93], [3.76, 4.82, 7.31], [5.55, 9.4, 12.92], [7.06, 9.3, 8.43], [0.38, 9.81, 1.83], [8.95, 3.75, 11.49], [5.01, 7.24, 10.1], [13.0, 5.59, 2.86], [7.47, 13.04, 1.17], [3.44, 3.42, 9.26], [11.96, 0.94, 5.52], [12.05, 10.86, 11.27], [10.19, 10.5, 1.08], [2.98, 7.26, 3.15], [5.73, 11.0, 9.42], [7.36, 7.42, 9.84], [0.96, 0.3, 6.44], [8.33, 5.54, 8.78], [5.77, 3.87, 6.53], [8.53, 10.32, 7.02], [5.95, 13.07, 6.65], [7.48, 4.46, 5.05], [2.03, 5.53, 1.92], [4.54, 5.99, 12.08], [10.88, 8.83, 4.34], [0.84, 11.0, 9.74], [8.98, 2.4, 7.93], [9.07, 9.46, 2.92], [1.12, 8.19, 11.95], [10.6, 12.75, 11.71], [1.4, 0.12, 12.76], [6.02, 7.9, 6.82]]}}, "density": {"method": "It's an input.", "g_per_cm3": 1.78}, "pressure": {"method": "The static pressure at that density, in r²SCAN+rVV10 by our DFT code.", "known_error": "It was within 1.5 GPa of VASP's in 19 films. It depends on the quench, and isn't a prediction of a deposited film's stress.", "gpa": 0.9}, "thermal_conductivity": {"method": "Calculated by the harmonic theory of Allen and Feldman, in r²SCAN+rVV10 without spin, by our plane-wave PAW DFT code. That relaxed the cell's atoms again at its volume, to 0.003 eV/Å, and found its force constants by perturbation theory, at 500 eV and the k-point (¼, ¼, ¼). They were interpolated to 4×4×4 wavevectors, with the long-ranged forces of the Born charges. A mode's diffusivity sums its couplings to the others by the heat flux, and we gave that sum's delta function a Gaussian's standard deviation of 1.1 meV, which is four spacings of the lower half of the modes. The modes have Bose–Einstein statistics, and the structure is frozen at every temperature. Anharmonicity, the long free paths of sound waves, any electrons' heat and a film's interfaces are left out.", "known_error": "It failed its check, and can read far too low. For 17 films of silicon nitride, silicon and carbon at room temperature, it gave a median 0.7 of the measured value, and 0.4 to 1.0 for eight in ten. It told them apart no better than one constant does. Hydrogenated silicon came out at a third of the measured value, and a bulk diamond-like carbon at under a tenth. Three carbon films read 0.8 to 1.5 at room temperature, and 0.4 to 0.9 at 100 K.", "at_300_k_w_per_m_k": 0.449, "along_x_y_and_z_at_300_k_w_per_m_k": [0.449, 0.47, 0.428], "by_temperature_w_per_m_k": {"100 K": 0.277, "150 K": 0.349, "200 K": 0.395, "250 K": 0.427, "300 K": 0.449, "400 K": 0.476, "500 K": 0.491, "600 K": 0.499}}, "dielectric_response": {"method": "Perturbation theory in r²SCAN+rVV10 by our DFT code, on a shifted 2×2×2 mesh, with the ions' part from the harmonic modes at Γ. One soft mode can dominate that part in a cell.", "known_error": "These weren't checked against measurements, and defect levels in a quenched cell's gap can inflate them. In 16 cells the electronic constant was a median 7% above that of a method in VASP, and the static one 11%.", "electronic_dielectric_constant": 8.21, "static_dielectric_constant": 9.91, "mean_born_charges_e": {"H": -0.56, "Si": 0.4}}, "run_times": ["r²SCAN+rVV10 relaxation, perturbation theory with a field and Allen–Feldman sums in our DFT code (143 atoms): 2,296 s on 16 vCPUs (AMD EPYC)."]}